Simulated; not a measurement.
{"formula": "AgF2", "space_group": "Pbcn", "property": "band gap", "method": {"name": "HSE06, without phonons or spin–orbit coupling", "program": "dft", "known_error": "We have no test on such magnets, and in our tests on 44 magnetic insulators of 3d metals HSE06 missed the measured gap by 0.7 eV on average."}, "notes": ["HSE06's band edges were sought on its k-mesh, at points where the ground state's bands lie at or near their edges, and where its own levels pointed to a narrower gap. So a place that symmetry doesn't fix is usually taken from those bands, and is only rough.", "Coordinates of k are in the reciprocal axes of the conventional cell.", "The remaining notes are on the crystal's structure and ground state.", "r²SCAN+rVV10 can choose the wrong magnetic order, or give one to a crystal that really has none."], "caution": "The crystal's structure or ground state is in some doubt; see the notes after the results.", "structure": {"cell": {"a": 5.451, "b": 9.987, "c": 5.693}, "sites": [["Ag", "8d", 0.1975, 0.1299, 0.0451], ["F", "4c", 0, 0.2737, 0.25], ["F", "4c", 0, 0.7997, 0.25], ["F", "8d", 0.2145, 0.4533, 0.8704]], "relaxed_in": "r²SCAN+rVV10", "starting_structure": "a calculated one from the Materials Cloud three-dimensional crystals database, as copied in the data set Massive Atomic Diversity"}, "values": {"band_gap_eV": 2.61, "gap_type": "direct", "valence_top_at": "near k = (0.48, 0.5, 0.43)", "conduction_bottom_at": "near k = (0.48, 0.5, 0.43)", "least_direct_gap_eV": 2.61, "sizes_of_the_largest_moments_within_atomic_spheres_μB": {"Ag": 0.59}}, "measured": ["Measured on AgF2 (alpha-AgF2, Pbca): band gap 2.2 eV (ceramic, spectroscopic ellipsometry).", "Measured on AgF2 (Pbca): ordered moment 0.7 μB (powder, for Ag, neutron diffraction)."], "ground_state": {"method": "r²SCAN+rVV10", "program": "dft", "energy_above_hull_meV_per_atom": 47, "band_gap_eV": 0.84, "magnetic_order": "antiferromagnetic"}, "notes_on_the_results": {"notes": ["The conduction bands are as low at the zone-boundary point k = (0, 0, 0.5), to within 0.01 eV.", "The remaining notes are on the crystal's structure and ground state.", "The crystal's relaxation moved far from the starting structure.", "The crystal lies 47 meV per atom above another structure of this formula, a measured one (COD 1509321) in space group Pbca."]}, "run_times": {"this_property": ["HSE06 single point with band energies (24 atoms, 24 k-points, bands at 9 k-points, spin-polarised): 1.9 min on 16 vCPUs (AMD EPYC)."]}}